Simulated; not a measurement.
{"formula": "Ru2MnSi", "space_group": "Fm-3m", "property": "relaxed structure and ground state", "method": {"name": "r²SCAN", "program": "VASP 6.6.1", "in_general": "The crystal is relaxed with density functional theory in VASP, a plane-wave PAW code, using r²SCAN, a meta-GGA functional, with spin. DFT starts from a learned potential's guess (PET-MAD or PET-OMat) where that lies near the starting structure, and from the starting structure too where the guess goes far. A few collinear magnetic orders are tried wherever a moment survives, and the relaxation keeps the starting symmetry unless such an order lowers it. All this is at 0 K, for perfectly ordered crystals, without zero-point energy, spin–orbit coupling, a Hubbard U or long-range dispersion forces. VASP gives the energies, forces and stresses, and our own optimiser moves the atoms and the cell, with the stress corrected for the finite cutoff.", "caveats": ["In our tests r²SCAN made most magnetic metals' net moments too large, a few by over half. A weak moment can be several times too large, and even a large one may not be real."]}, "notes": ["In our tests r²SCAN made most magnetic metals' net moments too large, a few by over half. A weak moment can be several times too large, and even a large one may not be real."], "values": {"volume_Å3_per_atom": 12.72, "density_g_per_cm3": 9.31, "formation_energy_eV_per_atom": -0.565, "cohesive_energy_eV_per_atom": 5.68, "band_gap_eV": 0.0, "magnetic_order": "antiferromagnetic", "net_spin_moment_μB_per_formula_unit": 0.0, "largest_atomic_spin_moment_μB": 3.29}, "structure": {"cell": {"a": 5.882}, "sites": [["Ru", "8c", 0.25, 0.25, 0.25], ["Mn", "4a", 0, 0, 0], ["Si", "4b", 0.5, 0.5, 0.5]], "relaxed_in": "r²SCAN", "starting_structure": "a calculated one from the Materials Cloud three-dimensional crystals database, as copied in the data set Massive Atomic Diversity", "before_relaxation": {"space_group": "Fm-3m", "cell": {"a": 5.844}, "sites": [["Ru", "8c", 0.25, 0.25, 0.25], ["Mn", "4a", 0, 0, 0], ["Si", "4b", 0.5, 0.5, 0.5]]}}, "notes_on_the_results": {"notes": ["Relaxed Ru₂MnSi: space group Fm-3m, 4 atoms in the primitive cell, 12.72 Å³ per atom, 9.31 g/cm³", "Neighbours: Ru has 4 Mn at 2.55 Å, 4 Si at 2.55 Å and 6 Ru at 2.94 Å. Mn has 8 Ru at 2.55 Å and 6 Si at 2.94 Å. Si has 8 Ru at 2.55 Å and 6 Mn at 2.94 Å.", "Formation energy: −0.565 eV per atom, from hcp Ru (space group P6_3/mmc), antiferromagnetic δ-Mn (space group Im-3m, lower in r²SCAN than its usual form) and Si (space group Fd-3m).", "Cohesive energy: 5.68 eV per atom, from free atoms. The elements' own are Ru 6.29, Mn 3.23, Si 4.67. These all leave out spin–orbit coupling, which usually lowers a free atom's energy more than a bound one's, and so would probably lower the crystal's cohesive energy by up to about 0.10 eV per atom.", "Magnetism: antiferromagnetic, with no net moment. Spins are opposed in half of the Mn–Mn pairs at 4.16 Å and in all at 5.88 Å. The spins form alternating (111) layers, 3.4 Å apart. The moments within atomic spheres, whose radii are about 0.4 of each atom's shortest bond and so grow with it, are Ru ±0.07, Mn ±3.29 μB.", "This is the lowest state found from four collinear starts. On the structure relaxed from parallel spins, rougher runs with fewer k-points give the states these energies in meV per Mn, by the share of Mn–Mn pairs that are opposed: this order (half at 4.16 Å and all at 5.88 Å), −81; parallel, 0; 2/3 at 4.16 Å and none at 5.88 Å, +41; 2/3 at 4.16 Å and 1/3 at 5.88 Å, +58. With each relaxed and with the full k-points, this state lies 81 meV per Mn below parallel spins.", "Band gap (r²SCAN): none, so it is a metal. The density of states at the Fermi level, averaged over about 0.1 eV, is 0.50 per eV per atom."]}, "run_times": {"this_calculation": ["VASP, r²SCAN single point, 6 runs (spin-polarised, light settings): from 31 s (4 atoms, 5×5×5 k-mesh) to 17 min (16 atoms, 128 k-points) on 4 vCPUs (AMD EPYC), summing to 28 min.", "VASP, r²SCAN single point (8 atoms, 500 k-points, spin-polarised): 5.5 min on 16 vCPUs (AMD EPYC).", "The learned potential PET-OMat, finite-difference Hessian to precondition DFT's relaxation, 4 runs: from 6 s (4 atoms) to 9 s (8 atoms) on 4 vCPUs (Intel Xeon), summing to 31 s.", "VASP, r²SCAN relaxation (4 atoms, 7×7×7 k-mesh, spin-polarised, 7 steps): 5.8 min on 4 vCPUs (AMD EPYC).", "VASP, r²SCAN relaxation, 3 runs (spin-polarised, 2 steps): from 1.8 min (4 atoms, 13×13×13 k-mesh) to 8.3 min (8 atoms, 500 k-points) on 16 vCPUs, summing to 18 min.", "VASP, r²SCAN single point with band energies (8 atoms, 500 k-points, bands at 150 k-points, spin-polarised): 12 min on 16 vCPUs (AMD EPYC).", "Together these used 12 vCPU-hours."]}}